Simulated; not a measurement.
{"formula": "TiFeRhPt", "space_group": "I-4m2", "property": "electric field gradients and quadrupole couplings", "method": {"name": "r²SCAN", "program": "dft", "known_error": "These runs use the DFT code's usual PAW data, as the ground state did."}, "notes": ["The gradients are for atoms at rest. Vzz is the tensor's principal value of largest size. A coupling is the size of eQVzz/h, for the isotope's tabulated quadrupole moment Q (Stone, IAEA, INDC(NDS)-0833, 2021).", "Spin–orbit coupling is left out, which can move the gradients at and beside Pt. In our tests it moved some heavy elements' by next to nothing, and Bi's in Bi₂Se₃ by over half.", "We haven't compared a gradient at Pt with measurement, so the known error doesn't cover it.", "The gradients are those of the magnetic state, whose order, uneven filling of the orbitals or slight distortion can give a site a gradient or an asymmetry that the structure's symmetry forbids. Where it makes a site's atoms differ, the largest is given. An NQR line leaves out the hyperfine field of that order, which would split it.", "The remaining notes are on the crystal's structure and ground state.", "r²SCAN puts the magnetic metals Cr, Fe and Co too low in energy beside many of their compounds, so one that has been made can seem unstable, most of all where that element is among its competing phases.", "r²SCAN can give a metal moments that are too large, or that the real one lacks, and can choose the wrong order."], "caution": "Some of these results are doubtful; see the notes after them.", "structure": {"cell": {"a": 3.944, "c": 7.293}, "sites": [["Ti", "2a", 0, 0, 0], ["Fe", "2b", 0, 0, 0.5], ["Rh", "2c", 0, 0.5, 0.25], ["Pt", "2d", 0, 0.5, 0.75]], "relaxed_in": "r²SCAN", "starting_structure": "a calculated one from the Alexandria database"}, "values": {"sites": {"Ti": {"Vzz_1e21_V_per_m2": -1.11, "asymmetry": 0.0, "isotope": "49Ti", "quadrupole_coupling_size_MHz": 6.62, "highest_NQR_line_MHz": 1.42}, "Fe": {"Vzz_1e21_V_per_m2": 6.06, "asymmetry": 0.0}, "Rh": {"Vzz_1e21_V_per_m2": 7.0, "asymmetry": 0.0}, "Pt": {"Vzz_1e21_V_per_m2": 17.3, "asymmetry": 0.0, "Vzz_axis": "along c"}}}, "ground_state": {"method": "r²SCAN", "program": "dft", "energy_above_hull_meV_per_atom": 32, "magnetic_order": "ferromagnetic"}, "notes_on_the_results": {"notes": ["By Löwdin's projections in the DFT code, Pt's d orbitals hold 8.95 electrons, and dxy + dx²−y² − (dxz + dyz)/2 − dz² is −0.01, with z along the axis of Vzz. These counts move charge from anions to cations, so they compare only between sites with like neighbours, and to about 0.03 electron. A positive imbalance makes Vzz more positive, but uneven p orbitals, which aren't counted, often outweigh it.", "The gradient at Pt is what is left of large parts that cancel.", "At Ti, Fe and Rh, a coarser mesh of k-points may change the gradient by up to a quarter, or by 0.04 × 10²¹ V/m² where it is small."]}, "run_times": {"this_property": ["r²SCAN single point with electric field gradients (4 atoms, 18,000 k-points, spin-polarised): 2.0 min on 16 vCPUs (Intel Xeon).", "r²SCAN single point with electric field gradients on a coarser k-mesh as a check (4 atoms, 6,615 k-points, spin-polarised): 1.8 min on 4 vCPUs (Intel Xeon).", "r²SCAN single point (4 atoms, 3,888 k-points, spin-polarised): 2.2 min on 4 vCPUs (AMD EPYC).", "Together these used 48 vCPU-minutes."]}}